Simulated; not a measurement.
{"formula": "Sc2GeSe4", "space_group": "Fd-3m", "property": "relaxed structure and formation energy", "method": {"name": "r²SCAN+rVV10", "program": "dft", "known_error": "On compounds with a large volume per atom in our tests, it missed measured formation enthalpies by 0.06 eV per atom and volumes by 1.7% on average. Its competing phases and elements may have used any of our builds. Put on one zero, their energies agreed within 0.13 meV per atom in nine of ten, but about one magnetic run in fifty ended in another state."}, "notes": ["A learned potential took the relaxation's first steps, and DFT finished it. No distortion of lower symmetry was looked for, except any that an order of spins or orbitals brings, so the crystal may be unstable against one.", "The hull is built from a list of measured and predicted phases of these elements, in the same method. Most of those were relaxed by a learned potential and then loosely by DFT, which in a few left the potential's cell as it was.", "In our tests the cohesive energies of 22 transition metals missed by 0.4 eV per atom on average, and a compound carries its elements' errors in proportion.", "The formation energy is relative to hcp Sc (ferromagnetic in r²SCAN+rVV10, unlike the real metal; the moments lower that metal by about 40 meV per Sc atom), diamond Ge and trigonal Se."], "caution": "Some of these results are doubtful; see the notes after them.", "values": {"formation_energy_eV_per_atom": -1.393, "energy_above_hull_meV_per_atom": 88, "cohesive_energy_eV_per_atom": 4.72, "band_gap_eV": 0.8, "gap_is_direct": false, "least_direct_gap_eV": 0.94, "density_g_per_cm3": 4.46, "volume_Å3_per_atom": 25.45, "magnetic_order": "none", "dimensions_of_bonding": 3, "is_polar": false, "nearest_neighbours_Å": {"Ge–Se": 2.63, "Sc–Se": 2.71}, "neighbours": {"Sc": "6 Se at 2.71 Å [ScSe₆ octahedron, angles 85 to 95°]", "Ge": "4 Se at 2.63 Å [GeSe₄ tetrahedron]", "Se": "1 Ge at 2.63 Å and 3 Sc at 2.71 Å"}, "shortest_distances_of_other_pairs_Å": {"Sc–Sc": 3.98}, "lowest_mixture_of_other_formulas": [{"formula": "Sc2Se3", "space_group": "Fddd", "share_of_atoms": 0.714, "formation_energy_eV_per_atom": -1.976, "structure_is_from": "the Materials Project"}, {"formula": "GeSe", "space_group": "R-3m", "share_of_atoms": 0.286, "formation_energy_eV_per_atom": -0.242, "structure_is_from": "Alexandria"}], "energy_above_that_mixture_meV_per_atom": 88}, "structure": {"origin_choice": 2, "cell": {"a": 11.253}, "sites": [["Sc", "16c", 0, 0, 0], ["Ge", "8b", 0.375, 0.375, 0.375], ["Se", "32e", 0.2402, 0.2402, 0.2402]], "relaxed_in": "r²SCAN+rVV10", "before_relaxation": {"source": "a calculated one from the Open Quantum Materials Database", "space_group": "Fd-3m", "origin_choice": 2, "cell": {"a": 11.365}, "sites": [["Sc", "16c", 0, 0, 0], ["Ge", "8b", 0.375, 0.375, 0.375], ["Se", "32e", 0.2397, 0.2397, 0.2397]]}}, "notes_on_the_results": {"notes": ["Through its 6 Se, Sc shares edges with 6 Sc, and corners with 6 Ge. Through its 4 Se, Ge shares corners with 12 Sc.", "Another structure of this formula, one built by analogy in space group Pnma, lies 16 meV per atom below the crystal. That structure has a formation energy of −1.408 eV per atom and 23.6 Å³ per atom, and is listed with 28 atoms in its primitive cell. On its own mesh of k-points, that structure's gap is 1.2 eV in r²SCAN+rVV10.", "The GeSe in the mixture lies 29 meV per atom below a measured form, which is in space group Pnma (COD 1528768).", "No moments survive from a start with parallel spins.", "The band gap is indirect, from W to Γ. The least direct gap lies at a point near k = (0.83, 0.66, 0). Here k is in the reciprocal axes of the conventional cell.", "At its size, the gap in r²SCAN+rVV10 is typically 20 to 40% too narrow, by our tests, and can be under half the real one."]}, "run_times": {"relaxation_and_ground_state": ["The learned potential PET-MAD, first guess at the structure, which DFT may not use (14 atoms): 12 s on 4 vCPUs (Intel Xeon).", "r²SCAN+rVV10 single point, 3 runs (14 atoms): from 11 s (3×3×3 k-mesh, spin-polarised) to 14 s (128 k-points) on 4 vCPUs (AMD EPYC), summing to 38 s.", "r²SCAN+rVV10 relaxation (14 atoms, 4×4×4 k-mesh, 5 steps): 7 s on 16 vCPUs (AMD EPYC).", "r²SCAN+rVV10 single point with band energies (14 atoms, 4×4×4 k-mesh, bands at 33 k-points): 9 s on 16 vCPUs (AMD EPYC).", "r²SCAN+rVV10 single point with band energies, 2 runs (14 atoms, 4×4×4 k-mesh): 15 s (bands at 15 k-points) and 18 s (bands at 17 k-points) on 4 vCPUs (AMD EPYC).", "Together these used 9.8 vCPU-minutes."]}}